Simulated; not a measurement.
{"property": "hyperfine couplings of a paramagnetic defect, as ESR and ENDOR would see them", "host": "α-quartz SiO₂", "formula": "SiO2", "defect": "Al on a site of Si next to an interstitial F", "symbol": "Al_Si–F_i", "charge": -1, "spin_S": "1/2", "method": "Every coupling is calculated by DFT, and not measured, in the plane-wave PAW program VASP 6.6.1 (a patched build), with the tensors as in Szász, Hornos, Marsman and Gali (Phys. Rev. B 88, 075202). Each is under its method's name: the screened hybrid HSE06; DD-PBE0, an unscreened hybrid with a share of 1/ε∞ = 0.417 of exact exchange (with ε∞ from r²SCAN in our DFT code); the meta-GGA r²SCAN; or the GGA PBEsol. With less exact exchange a trapped carrier tends to spread further. The cell has 144 sites, on r²SCAN's lattice from our DFT code, with the Γ point alone, a cutoff of 400 eV and the PAW files Al_GW, F, O and Si_GW. The starting structure and the spin came from an earlier search over sites, shapes and spins, in r²SCAN and HSE06 in our DFT code. HSE06 relaxed it at that spin, aiming at forces under 0.05 eV/Å. Each method was then made self-consistent at that one structure and spin, from HSE06's orbitals. The contact term includes VASP's perturbative term for the core's polarisation at F and O, which VASP finds with a GGA's potential in every method. It leaves out the frozen core's polarisation at Al and Si. The calculation is scalar-relativistic, with no spin–orbit coupling, and so has no g shift and no orbital term. It has no vibrations either. Nuclear spins, moments and abundances are from EasySpin's table, after Stone (IAEA INDC(NDS)-0658 and 0650).", "lab_check": "For nuclei other than transition-metal guests' own, the method passed its check against 73 measured couplings of 45 centres: HSE06's median error in a coupling's size was 7%, with 65 within 30%. DD-PBE0's was 7%, r²SCAN's 10% and PBEsol's 19%. HSE06's median error in 16 measured quadrupole couplings' sizes was 8%, and 58 of 71 centres had the point group of their source's model. Signs weren't checked, and many of the measured values were read from abstracts or from others' tables. Another 8 measured centres have no finished calculation.", "known_error": "In tests in HSE06 on a few centres, the largest coupling of the atom with the most spin changed by up to 7% in a cell twice as large (5 centres, in SiC, AlN, Si₃N₄ and HfO₂), by up to 3% with a higher cutoff and finer grids (9 centres), and by under 1% when relaxed further (10). In the first two of those tests, weaker couplings changed by up to 11% and 6%. All of those were at the Γ point. For five more centres in smaller cells of InGaZnO₄, In₂O₃ and ZnO, three of them at a mean-value point, the higher cutoff and finer grids changed none by over 4%. In narrower gaps the spin reaches further, and the errors are larger: for Se⁺ in Si, in PBEsol, 512 sites on a mesh changed the nearest Si's coupling by about 20%, and a weaker one by over a factor of two. Each PAW file was tested on a few small radicals or free ions, against all-electron X2C in PySCF in the same functional, with the coupling's operator by our own code. Each isotope below has VASP's error in a for the worst test with s-like spin, and for the worst with pure p or d spin, whose a comes from polarisation alone, where there was such a test. Those errors are percentages of the all-electron HSE06 value, and a positive one lies on the side away from zero. With p or d spin, much of r²SCAN's and PBEsol's difference from HSE06 in a is this error in the core's treatment, so b and the atoms' spins compare the functionals more fairly. The field gradients weren't tested in that way. Quadrupole couplings of B, Zn, Ga, Ge and In may be somewhat off. Searching 61 defects again, with three times the random moves, found a lower state at 7 of their 183 stable charges (4%).", "definitions": "Couplings are for H = S·A·I, with the state's whole spin S, and include the sign of the isotope's magnetic moment. The isotropic part a is the contact term. The axial part b is half of the dipolar principal value of largest size, so an axial tensor has a + 2b along its axis and a − b across it. At g = 2, 28.0 MHz splits a line by 1 mT. Vzz is the electric field gradient's principal value of largest size, and η is |Vxx − Vyy|/|Vzz|. In the methods other than HSE06, b and Vzz are from the principal values whose axes lie nearest to HSE06's. An atom's spin is the net spin, in electrons, of all the space that is nearer to it than to any other atom, so a vacancy's is shared among its neighbours. The parts by angular momentum are those within its PAW sphere, which misses much of a diffuse orbital and can take in some of a neighbour's. Places are in Å from the defect's middle. They and the axes are in the Cartesian frame of the primitive cell below. A small v is a vacancy.", "notes": ["The quadrupole coupling of Al may be somewhat too small, through its PAW file."], "structure_in_HSE06": {"in_words": "One Al lies on a 4-fold site of Si, with 4 O at 1.70 to 1.83 Å. One F lies between the sites, with 1 Si at 1.75 Å and 1 O at 1.99 Å. Those two atoms are 2.64 Å apart.", "atoms_as_element_x_y_z_spin": ["Al -1.17 0.59 -0.18 0.00", "F 1.17 -0.59 0.18 0.24", "O -2.04 -0.76 -0.76 0.00", "O -2.13 1.82 0.51 0.01", "O -0.12 1.18 -1.39 0.00", "Si 0.57 -1.44 1.58 -0.01", "O -0.34 -0.02 1.34 0.73"]}, "spin_on_all_atoms_by_element": {"HSE06": {"Al": 0.0, "F": 0.24, "O": 0.77, "Si": -0.01}, "DD-PBE0": {"Al": 0.0, "F": 0.21, "O": 0.81, "Si": -0.02}, "r²SCAN": {"Al": 0.0, "F": 0.25, "O": 0.76, "Si": -0.01}, "PBEsol": {"Al": 0.0, "F": 0.28, "O": 0.73, "Si": -0.01}}, "isotopes": {"¹⁹F": {"I": "1/2", "γ/2π_MHz/T": 40.078, "natural_abundance_percent": 100.0, "tests_on_radicals": {"with s-like spin": {"all_electron_a_in_HSE06_MHz": 999, "VASP's_error_percent": {"HSE06": -1, "r²SCAN": 7, "PBEsol": 0}}, "with pure p spin": {"all_electron_a_in_HSE06_MHz": 153, "VASP's_error_percent": {"HSE06": 32, "r²SCAN": 205, "PBEsol": 59}}, "VASP's_error_in_b_in_HSE06_percent": 1}}, "²⁷Al": {"I": "5/2", "γ/2π_MHz/T": 11.103, "Q_barn": 0.1466, "natural_abundance_percent": 100.0, "tests_on_radicals": {"with s-like spin": {"all_electron_a_in_HSE06_MHz": 640, "VASP's_error_percent": {"HSE06": -1, "r²SCAN": -5, "PBEsol": 0}}, "with pure p spin": {"all_electron_a_in_HSE06_MHz": -118, "VASP's_error_percent": {"HSE06": 4, "r²SCAN": 11, "PBEsol": -4}}, "VASP's_error_in_b_in_HSE06_percent": 0}}, "¹⁷O": {"I": "5/2", "γ/2π_MHz/T": -5.774, "Q_barn": -0.0256, "natural_abundance_percent": 0.038, "tests_on_radicals": {"with s-like spin": {"all_electron_a_in_HSE06_MHz": -275, "VASP's_error_percent": {"HSE06": 3, "r²SCAN": 15, "PBEsol": 6}}, "with pure p spin": {"all_electron_a_in_HSE06_MHz": -58.8, "VASP's_error_percent": {"HSE06": 5, "r²SCAN": 69, "PBEsol": 19}}, "VASP's_error_in_b_in_HSE06_percent": 2}}, "²⁹Si": {"I": "1/2", "γ/2π_MHz/T": -8.465, "natural_abundance_percent": 4.6832, "tests_on_radicals": {"with s-like spin": {"all_electron_a_in_HSE06_MHz": -416, "VASP's_error_percent": {"HSE06": 1, "r²SCAN": -5, "PBEsol": 2}}, "with pure p spin": {"all_electron_a_in_HSE06_MHz": -145, "VASP's_error_percent": {"HSE06": 3, "r²SCAN": -15, "PBEsol": 8}}, "VASP's_error_in_b_in_HSE06_percent": -1}}}, "about_the_shells": "No symmetry was imposed on the runs. The approximate point group has those of the crystal's operations that keep the nearby atoms within 0.07 Å (0.2 Å in a flexible network, if its bonds match), and the main spins and their couplings within 15%, in HSE06 or on a mesh if one was run. Spins and tensors are averaged over it, since the supercell and its k-point often have less symmetry than the defect. Where they split like nuclei by more than that, the group found is too low. A shell is the nuclei of one element that lie about as far from the defect's middle and whose principal values match within about 5% of the largest, by symmetry or by chance. Its values are their mean, and its place, neighbours and axis are those of one of them. Only the defect's own atoms, those with the most spin and the most strongly coupled are given, and none that lies nearly as close to the defect's image in the next cell. The values are for one frozen structure, whose spin can be gathered on fewer atoms than ESR finds. A real centre that hops or tunnels between like distortions shows their average, and one on another of the host's sites may differ.", "approximate_point_group": "C1", "shells": [{"nucleus": "¹⁹F", "count": 1, "role": "the defect's own", "place_Å": "1.17 -0.59 0.18", "from_the_nearest_atom_with_the_most_spin_Å": 1.99, "neighbours": "1 Si at 1.75 Å and 1 O at 1.99 Å", "spin_on_each_atom": {"HSE06": 0.243, "DD-PBE0": 0.206, "r²SCAN": 0.254, "PBEsol": 0.277}, "spin_in_its_sphere_in_HSE06": {"s": 0.004, "p": 0.235}, "isotropic_a_MHz": {"HSE06": 305, "DD-PBE0": 389, "r²SCAN": 368, "PBEsol": 168}, "core's_part_of_a_in_HSE06_MHz": -348, "axial_b_MHz": {"HSE06": 490, "DD-PBE0": 432, "r²SCAN": 504, "PBEsol": 523}, "principal_values_in_HSE06_MHz": [1286, -187, -183], "axis_of_b_in_HSE06": "0.76 -0.43 -0.49"}, {"nucleus": "²⁷Al", "count": 1, "role": "the defect's own", "place_Å": "-1.17 0.59 -0.18", "from_the_nearest_atom_with_the_most_spin_Å": 1.83, "neighbours": "4 O at 1.70 to 1.83 Å", "spin_on_each_atom": {"HSE06": -0.002, "DD-PBE0": -0.003, "r²SCAN": -0.002, "PBEsol": -0.001}, "spin_in_its_sphere_in_HSE06": {"s": -0.001, "p": -0.002}, "isotropic_a_MHz": {"HSE06": -9.01, "DD-PBE0": -10.8, "r²SCAN": -9.04, "PBEsol": -6.6}, "axial_b_MHz": {"HSE06": 1.77, "DD-PBE0": 1.73, "r²SCAN": 1.68, "PBEsol": 1.79}, "principal_values_in_HSE06_MHz": [-11.0, -10.6, -5.47], "axis_of_b_in_HSE06": "0.67 -0.27 0.70", "quadrupole_coupling_eQVzz/h_MHz": {"HSE06": 11.8, "DD-PBE0": 12.3, "r²SCAN": 11.1, "PBEsol": 10.9}, "η_in_HSE06": 0.32}, {"nucleus": "¹⁷O", "count": 1, "role": "the one with the most spin in HSE06", "place_Å": "-0.34 -0.02 1.34", "neighbours": "1 Si at 1.70 Å and 1 Al at 1.83 Å", "spin_on_each_atom": {"HSE06": 0.732, "DD-PBE0": 0.787, "r²SCAN": 0.698, "PBEsol": 0.631}, "spin_in_its_sphere_in_HSE06": {"s": 0.011, "p": 0.613}, "isotropic_a_MHz": {"HSE06": -42.1, "DD-PBE0": -55.5, "r²SCAN": -85.9, "PBEsol": -23.5}, "core's_part_of_a_in_HSE06_MHz": 99.6, "axial_b_MHz": {"HSE06": -118, "DD-PBE0": -126, "r²SCAN": -113, "PBEsol": -100}, "principal_values_in_HSE06_MHz": [-278, 76.4, 75.6], "axis_of_b_in_HSE06": "0.76 0.03 -0.65", "quadrupole_coupling_eQVzz/h_MHz": {"HSE06": -11.1, "DD-PBE0": -12.3, "r²SCAN": -10.4, "PBEsol": -8.75}, "η_in_HSE06": 0.56}, {"nucleus": "²⁹Si", "count": 1, "place_Å": "0.57 -1.44 1.58", "from_the_nearest_atom_with_the_most_spin_Å": 1.7, "neighbours": "4 O at 1.63 to 1.70 Å and 1 F at 1.75 Å", "spin_on_each_atom": {"HSE06": -0.013, "DD-PBE0": -0.015, "r²SCAN": -0.013, "PBEsol": -0.01}, "spin_in_its_sphere_in_HSE06": {"s": -0.003, "p": -0.007, "d": -0.004}, "isotropic_a_MHz": {"HSE06": 29.2, "DD-PBE0": 33.2, "r²SCAN": 26.4, "PBEsol": 23.1}, "axial_b_MHz": {"HSE06": -1.24, "DD-PBE0": -1.29, "r²SCAN": -1.08, "PBEsol": -1.09}, "principal_values_in_HSE06_MHz": [30.6, 30.3, 26.7], "axis_of_b_in_HSE06": "-0.58 0.79 0.21"}, {"nucleus": "²⁹Si", "count": 1, "place_Å": "-1.85 -1.75 3.49", "from_the_nearest_atom_with_the_most_spin_Å": 3.14, "neighbours": "4 O at 1.59 to 1.62 Å", "spin_on_each_atom": {"HSE06": -0.001, "DD-PBE0": -0.001, "r²SCAN": -0.001, "PBEsol": 0.0}, "isotropic_a_MHz": {"HSE06": 0.48, "DD-PBE0": 0.46, "r²SCAN": 0.64, "PBEsol": 0.7}, "axial_b_MHz": {"HSE06": -0.48, "DD-PBE0": -0.48, "r²SCAN": -0.51, "PBEsol": -0.55}, "principal_values_in_HSE06_MHz": [0.99, 0.94, -0.48], "axis_of_b_in_HSE06": "-0.52 -0.52 0.68"}], "agreement_between_methods": {"about": "Each is against HSE06. The overlap is 1 − Σ|s − s′|/Σ(|s| + |s′|) over all atoms, and is 1 where their spins are the same. The counts and the mean are over the shells above that have a principal value of 5 MHz or more in HSE06, and the mean is of the changes' sizes, in the principal value whose axis lies nearest to that of HSE06's largest.", "DD-PBE0": {"overlap_of_the_atoms'_spins": 0.95, "shells_with_the_same_sign_of_a": "4 of 4", "same_strongest_shell": true, "mean_change_in_the_largest_principal_value_percent": 10}, "r²SCAN": {"overlap_of_the_atoms'_spins": 0.97, "shells_with_the_same_sign_of_a": "4 of 4", "same_strongest_shell": true, "mean_change_in_the_largest_principal_value_percent": 7}, "PBEsol": {"overlap_of_the_atoms'_spins": 0.9, "shells_with_the_same_sign_of_a": "4 of 4", "same_strongest_shell": true, "mean_change_in_the_largest_principal_value_percent": 16}}, "host_crystal": {"space_group": "P3_221", "primitive_cell_Å": ["4.9192 0.0000 0.0000", "-2.4596 4.2602 0.0000", "0.0000 0.0000 5.4160"], "supercell_matrix": [[-2, 1, 0], [-2, -3, 0], [2, 1, 2]], "nearest_image_Å": 13}, "run_times": ["a rough start in PBEsol or PBEsol+U, an HSE06 relaxation, and the couplings in HSE06 and then in the three other methods, in VASP (145 atoms): 5,208 s on 16 vCPUs (AMD EPYC)."]}